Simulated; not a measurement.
{"formula": "LuScIn", "space_group": "P6_3/mmc", "property": "plasma frequency and Fermi velocity", "method": {"name": "r²SCAN", "program": "The DFT code and BoltzTraP2 26.3.1", "known_error": "In our tests on 28 metals, its plasma frequencies missed the measured ones by 13% in the median and were mostly too high, most of all in the magnets Fe and FeSn, at 1.7 and 2.6 times the measured."}, "notes": ["BoltzTraP2 interpolated the bands from 770 irreducible k-points. The sums over the Fermi surface are at 300 K, without spin–orbit coupling. The plasma frequency is Drude's, unscreened. All electrons are taken to have one mean free path λ, which isn't calculated. Correlations that make electrons heavier are left out.", "These are the figures of the magnetic order that is given, and can change much with that order."], "caution": "The crystal's structure or ground state is in some doubt; see the notes after the results.", "structure": {"cell": {"a": 5.107, "c": 6.492}, "sites": [["Lu", "2a", 0, 0, 0], ["Sc", "2c", "1/3", "2/3", 0.25], ["In", "2d", "1/3", "2/3", 0.75]], "relaxed_in": "r²SCAN", "starting_structure": "a calculated one from the Open Quantum Materials Database"}, "values": {"plasma_frequency_eV": 3.03, "rms_fermi_velocity_1e5_m_per_s": 3.06, "resistivity_times_mean_free_path_1e-16_ohm_m2": 18.4, "lowest_plasma_frequency_eV": 2.76, "highest_plasma_frequency_eV": 3.5, "resistivity_times_mean_free_path_along_best_axis_1e-16_ohm_m2": 13.9, "resistivity_times_mean_free_path_along_worst_axis_1e-16_ohm_m2": 21.9, "spin_polarisation_of_current_percent": 24}, "ground_state": {"method": "r²SCAN", "program": "dft", "energy_above_hull_meV_per_atom": 0, "magnetic_order": "ferromagnetic", "kind_of_order_is_decided_in_this_method": false}, "notes_on_the_results": {"notes": ["The plasma frequency is 2.76 eV in the ab plane and 3.50 along c, with a root mean square of 3.03.", "The resistivity times λ is 21.9 × 10⁻¹⁶ Ω m² in the ab plane and 13.9 along c, with a harmonic mean of 18.4.", "The mean plasma frequency is 2.38 eV for the majority spin and 1.87 eV for the minority spin, which add in squares. In these sums the two spins have 0.76 and 0.16 states per eV and atom, with root-mean-square velocities of 2.64 and 4.58 × 10⁵ m/s. With one relaxation time, the current's spin polarisation is 24%, in favour of the majority spin.", "The remaining notes are on the crystal's structure and ground state.", "The magnetic order is undecided, since the lowest states are too close to rank with confidence. DFT often gives a metal weak moments that the real one lacks, so this one's may not be real."]}, "run_times": {"this_property": ["r²SCAN single point with band energies, 7 runs (6 atoms, 1,152 k-points, spin-polarised): from 12 s (bands at 296 k-points) to 34 s (bands at 770 k-points) on 16 vCPUs (Intel Xeon), summing to 2.7 min.", "BoltzTraP2, band interpolation and Boltzmann transport, 4 runs (6 atoms): from 4 s (9 bands, 48 irreducible k-points) to 8 s (10 bands, 770 irreducible k-points) on 4 vCPUs (Intel Xeon), summing to 21 s.", "Together these used 44 vCPU-minutes."]}}